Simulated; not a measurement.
{"formula": "NaAgCuF6", "space_group": "P4_2nm", "property": "magnetic ground state among collinear orders", "method": {"name": "r²SCAN+U (U = 3 eV on Cu)", "program": "dft", "known_error": "It can choose the wrong order, or give one to a crystal that really has none, and on three antiferromagnets of divalent Cu in our tests, r²SCAN with a U made the strongest coupling 1.3 to 1.9 times the measured one. Its competing phases and elements may have used any of our builds. Put on one zero, their energies agreed within 0.13 meV per atom in nine of ten, but about one magnetic run in fifty ended in another state."}, "notes": ["The moments are spins alone, and a site's is that within a sphere whose radius is about 0.4 of its atom's shortest bond.", "A label such as F1 counts that element's sites, in the structure's order.", "Where Cu is beyond divalent, the gap and the moments can be false: r²SCAN with a U gave both to LaCuO₃, whose films are paramagnetic metals (Wang et al., arXiv:2504.07369, 2025)."], "caution": "Some of these results are doubtful; see the notes after them.", "structure": {"cell": {"a": 4.823, "c": 9.902}, "sites": [["Na", "2a", 0, 0, 0], ["Ag", "2a", 0, 0, 0.3273], ["Cu", "2a", 0, 0, 0.6652], ["F", "4c", 0.1816, 0.1816, 0.5218], ["F", "4c", 0.195, 0.195, 0.8108], ["F", "4c", 0.2262, 0.2262, 0.1676]], "relaxed_in": "r²SCAN+U (U = 3 eV on Cu)", "starting_structure": "a calculated one from the Alexandria database"}, "values": {"magnetic_order": "antiferromagnetic", "kind_of_order_is_decided_in_this_method": true, "net_moment_μB_per_formula_unit": 0.0, "site_moments_μB": {"Ag": [0.54, -0.54], "Cu": [1.15, -1.15], "F1": [0.17, -0.17], "F3": [0.07, -0.07]}, "list_of_orders": [{"order": "the ground state's order (spins opposed in none of the Ag–Cu pairs at 3.32 Å, all at 3.78 Å and none of the Ag–Ag pairs at 4.84 Å)", "energy_meV_per_magnetic_atom": -39}, {"order": "spins opposed in none of the Ag–Cu pairs at 3.32 Å, half at 3.78 Å and all of the Ag–Ag pairs at 4.84 Å", "energy_meV_per_magnetic_atom": -36}, {"order": "spins opposed in all of the Ag–Cu pairs at 3.32 Å, half at 3.78 Å and all of the Ag–Ag pairs at 4.84 Å", "energy_meV_per_magnetic_atom": -28}, {"order": "Ag opposed to Cu (spins opposed in all of the Ag–Cu pairs at 3.32 Å, all at 3.78 Å and none of the Ag–Ag pairs at 4.84 Å)", "energy_meV_per_magnetic_atom": -27}, {"order": "parallel spins (0.7 μB on Ag)", "energy_meV_per_magnetic_atom": 0}]}, "ground_state": {"method": "r²SCAN+U", "program": "dft", "energy_above_hull_meV_per_atom": 64}, "notes_on_the_results": {"notes": ["By their coarse meshes of k-points, the list's energies can be several meV off.", "Spins are parallel out to 3.35 Å, and opposed in all of the Ag–Cu pairs at 3.77 Å and in none of the Ag–Ag pairs at 4.82 Å. The spins form alternating (100) layers, 2.4 Å apart.", "This is the lowest state found from 16 collinear starts. The list's distances and energies, per Ag or Cu atom, are from rougher runs with fewer k-points, on the structure relaxed from parallel spins. With the two compared states relaxed and with the full k-points, this state lies 54 meV per Ag or Cu atom below parallel spins. The list leaves out further states, from −24 up. In the list, the states at −36, −28 and 0 are metals.", "The electrons with a U may settle in several states, and this is the lowest that a search found in this cell.", "The crystal has moments on Ag, which has no U, and in our tests on such compounds the gap in r²SCAN+U was typically a third of HSE06's."]}}